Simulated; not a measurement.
{"formula": "Nb2IrSi2", "space_group": "P4/mbm", "property": "relaxed structure and formation energy", "method": {"name": "r²SCAN", "program": "dft", "known_error": "On alloys and other crystals with few anions or none in our tests, it missed measured formation enthalpies by 0.05 eV per atom and volumes by 1.5% on average. Its competing phases and elements may have used any of our builds. Put on one zero, their energies agreed within 0.13 meV per atom in nine of ten, but about one magnetic run in fifty ended in another state."}, "notes": ["A learned potential took the relaxation's first steps, and DFT finished it. No distortion of lower symmetry was looked for, except any that an order of spins or orbitals brings, so the crystal may be unstable against one.", "The values with spin–orbit coupling rest on a further run, with no atom moved. All the others leave it out.", "The hull is built from a list of measured and predicted phases of these elements, in the same method. Most of those were relaxed by a learned potential and then loosely by DFT, which in a few left the potential's cell as it was.", "In our tests the cohesive energies of 22 transition metals missed by 0.4 eV per atom on average, and a compound carries its elements' errors in proportion.", "The states at the Fermi level are averaged over about 0.1 eV.", "The formation energy is relative to bcc Nb, fcc Ir and diamond Si.", "Our list of phases has no other structure of this formula, so none was compared."], "structure": {"cell": {"a": 6.108, "c": 4.048}, "sites": [["Nb", "4g", 0.1653, 0.6653, 0], ["Ir", "2b", 0, 0, 0.5], ["Si", "4h", 0.3648, 0.8648, 0.5]], "relaxed_in": "r²SCAN", "before_relaxation": {"source": "a calculated one from the Alexandria database", "space_group": "P4/mbm", "cell": {"a": 6.148, "c": 4.064}, "sites": [["Nb", "4g", 0.1654, 0.6654, 0], ["Ir", "2b", 0, 0, 0.5], ["Si", "4h", 0.3649, 0.8649, 0.5]]}}, "values": {"formation_energy_eV_per_atom": -0.724, "energy_above_hull_meV_per_atom": 96, "cohesive_energy_eV_per_atom": 6.59, "band_gap_eV": 0.0, "states_at_fermi_level_per_eV_per_atom": 0.89, "unenhanced_sommerfeld_coefficient_mJ_per_K2_per_mol_of_atoms": 2.09, "density_g_per_cm3": 9.55, "volume_Å3_per_atom": 15.1, "magnetic_order": "none", "formation_energy_with_spin_orbit_eV_per_atom": -0.72, "band_gap_with_spin_orbit_eV": 0.0, "states_at_fermi_level_with_spin_orbit_per_eV_per_atom": 0.87, "dimensions_of_bonding": 3, "is_polar": false, "nearest_neighbours_Å": {"Si–Si": 2.33, "Ir–Si": 2.38, "Nb–Si": 2.66}, "neighbours": {"Nb": "6 Si (2 at 2.66 and 4 at 2.74 Å), 5 Nb (1 at 2.86 and 4 at 3.22 Å) and 4 Ir at 3.05 Å", "Ir": "4 Si at 2.38 Å and 8 Nb at 3.05 Å [cuboctahedron]", "Si": "1 Si at 2.33 Å, 2 Ir at 2.38 Å and 6 Nb (2 at 2.66 and 4 at 2.74 Å)"}, "lowest_mixture_of_other_formulas": [{"formula": "NbIrSi", "space_group": "Pnma", "share_of_atoms": 0.6, "formation_energy_eV_per_atom": -0.933, "structure_is_from": "the Materials Project"}, {"formula": "Nb5Si3", "space_group": "I4/mcm", "share_of_atoms": 0.229, "formation_energy_eV_per_atom": -0.738, "structure_is_from": "the Materials Project"}, {"formula": "NbSi2", "space_group": "P6_422", "share_of_atoms": 0.171, "formation_energy_eV_per_atom": -0.535, "structure_is_from": "the Materials Project"}], "energy_above_that_mixture_meV_per_atom": 96}, "notes_on_the_results": {"notes": ["No lower state came from starting with parallel or opposed spins."]}, "run_times": {"relaxation_and_ground_state": ["The learned potential PET-MAD, first guess at the structure, which DFT may not use (10 atoms): 15 s on 4 vCPUs (AMD EPYC).", "r²SCAN single point, 15 runs: from 12 s (10 atoms, 192 k-points, light settings) to 50 s (10 atoms, 192 k-points, spin-polarised, light settings) on 4 vCPUs (Intel Xeon), summing to 7.8 min.", "r²SCAN single point (20 atoms, 96 k-points, spin-polarised, light settings): 33 s on 16 vCPUs (Intel Xeon).", "r²SCAN relaxation (10 atoms, 250 k-points, 6 steps): 24 s on 4 vCPUs (Intel Xeon).", "r²SCAN single point with band energies (10 atoms, 300 k-points, bands at 163 k-points): 7 s on 16 vCPUs (Intel Xeon).", "r²SCAN single point with density of states (10 atoms, 175 k-points, 1,400-point k-mesh for the density of states): 17 s on 4 vCPUs (Intel Xeon).", "r²SCAN+SOC single point with density of states (10 atoms, 175 k-points, 1,400-point k-mesh for the density of states): 24 s on 16 vCPUs (Intel Xeon).", "Together these used 52 vCPU-minutes."]}}